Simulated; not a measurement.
{"formula": "CaLaCo", "space_group": "Cmcm", "property": "Bader charges", "method": {"name": "r²SCAN, with Bader's analysis of the density", "program": "our DFT code", "known_error": "In our tests on over 100 crystals, our DFT code's and VASP's mean charges of an element differed by 0.01 e in the median, and by about 0.3 e at most, in perchlorates, where our DFT code's match a calculation with all the electrons."}, "notes": ["A Bader charge is not an oxidation state: in a salt it's usually smaller, and in an alloy it also counts how the atoms share the space.", "Our own script averages the atoms' charges, and gives any maximum of the density on a bond between two like atoms of a non-metal or metalloid to those atoms.", "Electrons between the atoms, as in an electride, count as an atom's unless the density has a maximum there.", "The remaining notes are on the crystal's structure and ground state.", "r²SCAN puts the magnetic metals Cr, Fe and Co too low in energy beside many of their compounds, so one that has been made can seem unstable, most of all where that element is among its competing phases.", "r²SCAN can give a metal moments that are too large, or that the real one lacks, and can choose the wrong order."], "caution": "The crystal's structure or ground state is in some doubt; see the notes after the results.", "structure": {"cell": {"a": 4.071, "b": 23.043, "c": 4.008}, "sites": [["Ca", "4c", 0, 0.1926, 0.25], ["La", "4c", 0, 0.4283, 0.25], ["Co", "4c", 0, 0.0226, 0.25]], "relaxed_in": "r²SCAN", "starting_structure": "a calculated one from the Alexandria database"}, "values": {"mean_charges_e": {"Ca": 0.2, "La": 0.97, "Co": -1.17}, "mean_basin_volumes_Å3": {"Ca": 39.0, "La": 30.8, "Co": 24.3}}, "ground_state": {"method": "r²SCAN", "program": "our DFT code", "energy_above_hull_meV_per_atom": 73, "magnetic_order": "antiferromagnetic"}, "notes_on_the_results": {"notes": ["The remaining notes are on the crystal's structure and ground state.", "Another structure of this formula, one built by analogy with a form of NaLaCo, in space group P-3m1, lies 51 meV per atom below the crystal.", "In its magnetic order, a distortion strains the crystal by up to 0.4%, which is averaged out in the structure that is given."]}, "run_times": {"this_property": ["Our DFT code, r²SCAN single point with Bader charges (12 atoms, 264 k-points, spin-polarised): 95 s on 16 vCPUs (AMD EPYC)."]}}